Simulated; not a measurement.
{"material": "amorphous Si₀.₈Hf₀.₂O₁.₄₅N₀.₃₆ on GaN", "family": "amorphous insulators on GaN and silicon carbide", "design": {"channel": "GaN", "host": "Si", "guest": "Hf", "share": 0.2, "nitrogen": 0.2}, "what": "one cell of amorphous Si₀.₈Hf₀.₂O₁.₄₅N₀.₃₆", "formula": "Hf8N14O59Si32", "method": "Quenched from the melt with the learned potential PET-MAD, which also gave the vibrations, and relaxed with its cell in r²SCAN (our DFT code). The gap with vibrations is from one snapshot, so its difference from the gap at rest is noisy. A gap is at Γ. It passes over one filled level for every 20 anions, and up to as many empty ones that are spread over fewer than ten atoms. The optical permittivity is from r²SCAN in VASP.", "check_against_measurements": {"summary": "Barriers for holes were compared with 18 photoemission values from three groups, mostly of simple oxides on GaN. A change of insulator within one group's values was 0.63 eV off, against 1.03 eV for predicting no change, but among the metal oxides alone it was hardly better than predicting no change. Barriers for electrons failed the same check (1.6 eV off, no better than no change), and oxynitrides, the interface's own dipole and the other properties are unchecked.", "properties": {"barrier for holes": {"bar": "missed, with an error in a change of 0.63 eV, where 0.5 was allowed and predicting no change gives 1.03", "least_change_taken_as_resolved": "0.65 eV"}}, "failed": {"barrier for electrons": "an error in a change of 1.63 eV, against a bar of 0.50 and 1.60 for predicting no change"}}, "known_limit": "Against 12 measured cases on GaN and SiC, ten of this method's conduction edges were within about 0.8 eV, as often high as low. MgO's was about 3 eV too low, and that of an oxide of Al and Ti 1.5 eV too high. So a change in the barrier for electrons between insulators was no better than predicting none.", "caveats": ["By our own rule, a cell is partly crystallised if its cations' strongest Bragg peak is over half a perfect crystal's. Glassy ones have 0.15 to 0.4 of it, and some lie between.", "The hybrid's gaps of these glasses can miss those of real films by about 2 eV either way. Silica's is 9.9 eV against a measured 8.9 (Afanas'ev and Stesmans, 2000), and MgO's barriers on GaN are 2.3 eV for holes and 0.1 for electrons, against a measured 1.2 and 2.8 (Supardan and colleagues, 2019)."], "quench_ps": 13.8, "partly_crystallised": false, "density_g_cm3": 3.657, "optical_permittivity_zz": 2.724, "gap_ev": {"r2scan": 4.101, "hse06": 5.097, "dielectric_dependent_pbe0": 6.917, "dielectric_dependent_pbe0_with_vibrations": 6.821}, "cations": {"Hf": {"anions_around": 5.375, "median_bond_angstrom": 2.064}, "Si": {"anions_around": 4.031, "median_bond_angstrom": 1.633}}, "largest_force_left_ev_angstrom": 0.051, "structure_from_learned_potential": {"lattice_angstrom": [[11.688, 0.0, 0.0], [0.0, 11.688, 0.0], [0.0, 0.0, 11.688]], "sites_fractional": [["O", 0.1561, 0.065, 0.616], ["O", 0.5929, 0.9563, 0.0481], ["O", 0.4881, 0.5456, 0.7419], ["Si", 0.1848, 0.781, 0.0407], ["Si", 0.3914, 0.049, 0.2118], ["O", 0.3048, 0.4496, 0.6628], ["N", 0.9851, 0.3932, 0.9117], ["Si", 0.2241, 0.9961, 0.7151], ["Si", 0.1116, 0.7374, 0.3144], ["N", 0.3017, 0.5489, 0.2416], ["Hf", 0.3753, 0.6675, 0.3878], ["O", 0.4303, 0.5497, 0.0249], ["O", 0.1321, 0.7191, 0.9323], ["Si", 0.9732, 0.455, 0.0405], ["Si", 0.5145, 0.0525, 0.4435], ["Si", 0.5657, 0.0952, 0.0534], ["Si", 0.1656, 0.6484, 0.8144], ["O", 0.0601, 0.0117, 0.3032], ["Si", 0.5646, 0.6431, 0.8047], ["O", 0.6549, 0.2062, 0.3803], ["N", 0.5465, 0.1189, 0.5707], ["O", 0.3866, 0.6112, 0.5398], ["Si", 0.7061, 0.511, 0.0048], ["Si", 0.4783, 0.0052, 0.6386], ["O", 0.1445, 0.7213, 0.1679], ["N", 0.778, 0.8339, 0.809], ["O", 0.5012, 0.3356, 0.2364], ["Hf", 0.7697, 0.1037, 0.2723], ["O", 0.885, 0.7724, 0.987], ["O", 0.8525, 0.5388, 0.0192], ["O", 0.9562, 0.8834, 0.6219], ["N", 0.076, 0.5961, 0.3217], ["O", 0.8397, 0.5599, 0.3315], ["O", 0.1644, 0.5194, 0.8666], ["O", 0.2643, 0.2513, 0.5925], ["Si", 0.548, 0.8619, 0.1373], ["Si", 0.8492, 0.9557, 0.5742], ["N", 0.8961, 0.2156, 0.3275], ["O", 0.044, 0.4509, 0.6915], ["O", 0.5675, 0.9338, 0.7188], ["N", 0.6708, 0.6091, 0.9021], ["O", 0.937, 0.3726, 0.1468], ["Si", 0.8676, 0.8882, 0.9101], ["O", 0.2554, 0.0531, 0.2148], ["O", 0.2014, 0.1534, 0.4051], ["O", 0.5793, 0.1514, 0.9302], ["N", 0.6858, 0.2899, 0.7258], ["O", 0.5331, 0.5796, 0.3138], ["Si", 0.9481, 0.9372, 0.3265], ["Si", 0.5575, 0.2154, 0.2756], ["O", 0.3605, 0.0132, 0.7092], ["O", 0.736, 0.8765, 0.5864], ["Si", 0.0348, 0.8366, 0.7258], ["O", 0.6532, 0.5322, 0.133], ["O", 0.1973, 0.0351, 0.8461], ["O", 0.4385, 0.9172, 0.2035], ["O", 0.4312, 0.1101, 0.0933], ["Hf", 0.6975, 0.6299, 0.2812], ["Si", 0.1523, 0.1112, 0.2842], ["O", 0.646, 0.8195, 0.2309], ["Hf", 0.8296, 0.6693, 0.8621], ["N", 0.2808, 0.6692, 0.7404], ["O", 0.6286, 0.9757, 0.3883], ["Si", 0.4308, 0.6861, 0.9995], ["N", 0.6379, 0.1522, 0.1678], ["O", 0.8272, 0.9992, 0.9815], ["O", 0.3194, 0.7585, 0.0366], ["O", 0.4891, 0.7891, 0.3877], ["O", 0.8797, 0.9791, 0.4402], ["O", 0.4385, 0.9541, 0.5112], ["O", 0.8147, 0.0798, 0.623], ["Si", 0.9356, 0.2879, 0.4493], ["Si", 0.9694, 0.5662, 0.6667], ["Si", 0.097, 0.9889, 0.9278], ["Si", 0.9599, 0.2489, 0.2028], ["N", 0.9991, 0.9142, 0.8476], ["O", 0.9966, 0.8081, 0.3363], ["Hf", 0.8171, 0.3539, 0.829], ["Si", 0.3614, 0.5753, 0.6749], ["O", 0.8514, 0.5356, 0.7409], ["Hf", 0.706, 0.2025, 0.5815], ["O", 0.0324, 0.097, 0.9845], ["Si", 0.2936, 0.3218, 0.7086], ["O", 0.476, 0.7235, 0.8761], ["O", 0.1675, 0.8698, 0.7015], ["O", 0.4083, 0.2856, 0.7757], ["Hf", 0.5634, 0.2929, 0.8431], ["Si", 0.6163, 0.8365, 0.3716], ["O", 0.0342, 0.2277, 0.5271], ["Si", 0.9625, 0.5389, 0.3972], ["O", 0.8502, 0.9577, 0.2332], ["N", 0.0256, 0.6852, 0.7424], ["O", 0.9546, 0.5872, 0.5295], ["O", 0.1817, 0.3072, 0.7932], ["O", 0.8248, 0.3129, 0.5247], ["O", 0.7064, 0.7403, 0.4102], ["O", 0.9929, 0.4051, 0.401], ["Si", 0.8958, 0.1193, 0.9875], ["O", 0.852, 0.2006, 0.8889], ["O", 0.0906, 0.5138, 0.0969], ["O", 0.5231, 0.736, 0.0909], ["Si", 0.163, 0.1775, 0.5364], ["Si", 0.6751, 0.8455, 0.7076], ["Hf", 0.4606, 0.4918, 0.185], ["O", 0.2305, 0.7652, 0.3747], ["O", 0.6233, 0.7163, 0.7018], ["O", 0.0948, 0.2146, 0.2088], ["Si", 0.1622, 0.5652, 0.2046], ["O", 0.1475, 0.9132, 0.0362], ["N", 0.4558, 0.1177, 0.3254], ["N", 0.6883, 0.3836, 0.9422], ["O", 0.8783, 0.1641, 0.1211], ["Si", 0.0945, 0.4116, 0.819]]}, "structure_after_r2scan": {"lattice_angstrom": [[11.486, 0.124, -0.43], [0.124, 12.195, 0.194], [-0.43, 0.194, 11.259]], "sites_fractional": [["O", 0.1449, 0.066, 0.6133], ["O", 0.5955, 0.9596, 0.0505], ["O", 0.4824, 0.5438, 0.753], ["Si", 0.1978, 0.7766, 0.0473], ["Si", 0.3874, 0.0465, 0.2014], ["O", 0.2981, 0.4446, 0.6552], ["N", 0.9846, 0.4008, 0.9127], ["Si", 0.2161, 0.9906, 0.7158], ["Si", 0.1168, 0.7341, 0.3168], ["N", 0.3114, 0.5511, 0.2519], ["Hf", 0.3929, 0.6728, 0.3891], ["O", 0.436, 0.5652, 0.0349], ["O", 0.1575, 0.7193, 0.9283], ["Si", 0.9744, 0.4537, 0.0461], ["Si", 0.5104, 0.0481, 0.4393], ["Si", 0.5613, 0.0922, 0.0481], ["Si", 0.1691, 0.6441, 0.8107], ["O", 0.0669, 0.0124, 0.33], ["Si", 0.5554, 0.6452, 0.8065], ["O", 0.6563, 0.2009, 0.3871], ["N", 0.5405, 0.1111, 0.5727], ["O", 0.3942, 0.5962, 0.5359], ["Si", 0.7112, 0.508, 0.0064], ["Si", 0.4672, 0.004, 0.6354], ["O", 0.1459, 0.7128, 0.1668], ["N", 0.7748, 0.8261, 0.799], ["O", 0.5012, 0.3338, 0.2369], ["Hf", 0.7723, 0.0999, 0.2761], ["O", 0.8816, 0.7792, 0.9954], ["O", 0.8583, 0.5432, 0.0247], ["O", 0.9399, 0.8685, 0.6153], ["N", 0.0831, 0.5986, 0.3316], ["O", 0.8463, 0.5836, 0.2983], ["O", 0.1681, 0.5216, 0.8736], ["O", 0.2725, 0.2399, 0.6128], ["Si", 0.5573, 0.8713, 0.1479], ["Si", 0.8337, 0.9462, 0.5643], ["N", 0.8902, 0.2197, 0.3265], ["O", 0.0331, 0.4634, 0.6906], ["O", 0.5605, 0.9263, 0.7172], ["N", 0.6717, 0.6127, 0.9055], ["O", 0.9361, 0.3678, 0.1467], ["Si", 0.8623, 0.8876, 0.9055], ["O", 0.2494, 0.0476, 0.2118], ["O", 0.2158, 0.1527, 0.4101], ["O", 0.5865, 0.148, 0.9237], ["N", 0.6754, 0.2918, 0.7168], ["O", 0.5412, 0.5931, 0.31], ["Si", 0.9549, 0.9368, 0.3213], ["Si", 0.5542, 0.2131, 0.2733], ["O", 0.354, 0.0068, 0.7104], ["O", 0.7118, 0.8682, 0.5651], ["Si", 0.0304, 0.8309, 0.727], ["O", 0.6566, 0.5217, 0.1347], ["O", 0.1947, 0.0244, 0.8507], ["O", 0.442, 0.9197, 0.2051], ["O", 0.4221, 0.1003, 0.0749], ["Hf", 0.6951, 0.6562, 0.2614], ["Si", 0.1553, 0.1054, 0.2898], ["O", 0.6603, 0.8353, 0.251], ["Hf", 0.831, 0.6698, 0.8704], ["N", 0.2703, 0.6593, 0.7205], ["O", 0.626, 0.9766, 0.3917], ["Si", 0.4439, 0.695, 0.0113], ["N", 0.6318, 0.1518, 0.1674], ["O", 0.8204, 0.0044, 0.9554], ["O", 0.3374, 0.7639, 0.0619], ["O", 0.5112, 0.7868, 0.4166], ["O", 0.8656, 0.9696, 0.4263], ["O", 0.4242, 0.9598, 0.5013], ["O", 0.8021, 0.061, 0.6183], ["Si", 0.9313, 0.296, 0.4492], ["Si", 0.9585, 0.5781, 0.6632], ["Si", 0.0956, 0.9793, 0.9317], ["Si", 0.9521, 0.244, 0.1975], ["N", 0.9956, 0.9071, 0.8466], ["O", 0.0041, 0.8118, 0.329], ["Hf", 0.8212, 0.3583, 0.8097], ["Si", 0.3544, 0.5653, 0.6699], ["O", 0.8409, 0.552, 0.7347], ["Hf", 0.6992, 0.1952, 0.5797], ["O", 0.0305, 0.0809, 0.9884], ["Si", 0.2897, 0.326, 0.7185], ["O", 0.4704, 0.7267, 0.8773], ["O", 0.1608, 0.8695, 0.6995], ["O", 0.4054, 0.301, 0.8037], ["Hf", 0.5723, 0.2946, 0.8478], ["Si", 0.6396, 0.8355, 0.4075], ["O", 0.049, 0.2455, 0.5204], ["Si", 0.9581, 0.549, 0.3892], ["O", 0.8628, 0.9728, 0.2134], ["N", 0.0219, 0.6862, 0.7449], ["O", 0.9438, 0.5998, 0.5209], ["O", 0.1764, 0.3177, 0.798], ["O", 0.8313, 0.298, 0.5411], ["O", 0.7263, 0.7262, 0.4161], ["O", 0.9671, 0.4173, 0.4023], ["Si", 0.8933, 0.1168, 0.9747], ["O", 0.8639, 0.2069, 0.8707], ["O", 0.0931, 0.5076, 0.1084], ["O", 0.5512, 0.7452, 0.1], ["Si", 0.17, 0.1781, 0.5394], ["Si", 0.6598, 0.8358, 0.6996], ["Hf", 0.4662, 0.4916, 0.1949], ["O", 0.242, 0.7642, 0.374], ["O", 0.6026, 0.7159, 0.6942], ["O", 0.088, 0.2033, 0.2082], ["Si", 0.1676, 0.565, 0.2156], ["O", 0.1532, 0.9018, 0.044], ["N", 0.4526, 0.1192, 0.315], ["N", 0.7035, 0.389, 0.9335], ["O", 0.8703, 0.1667, 0.1071], ["Si", 0.0932, 0.421, 0.8231]]}, "run_times": ["r²SCAN and HSE06 on the channel's crystal in our DFT code (4 atoms): 11 s on 16 vCPUs (Intel Xeon).", "melt, quench and vibrations of the glass with PET-MAD, 6 runs (113 atoms): 1,126 to 2,571 s each on 4 vCPUs (AMD EPYC, Intel Xeon).", "r²SCAN relaxation of the glass in our DFT code, 6 runs (113 atoms): 165 to 603 s each on 16 vCPUs (AMD EPYC, Intel Xeon).", "levels of the glass in our DFT code, once with HSE06 and twice with dielectric-dependent PBE0, 6 runs (113 atoms): 257 to 1,004 s each on 16 vCPUs (AMD EPYC, Intel Xeon).", "melt and quench of the insulator on the channel with PET-MAD, 10 runs (303 atoms): 689 to 1,974 s each on 16 vCPUs (AMD EPYC, Intel Xeon).", "r²SCAN relaxation of the stack in our DFT code, 10 runs (393 atoms): 379 to 1,707 s each on 16 vCPUs (AMD EPYC, Intel Xeon)."]}